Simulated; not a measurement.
{"conductor": "Ru (hcp)", "grain_boundary": "asymmetric 70° boundary (10 -6 -4 1)/(8 -6 -2 -9)", "guest": "N", "series": ["One N atom in each repeat of the asymmetric 70° boundary (10 -6 -4 1)/(8 -6 -2 -9) of Ru (hcp)"], "method_of_the_energies": "Plane-wave PAW DFT in our DFT code, at 0 K, without vibrations or spin–orbit coupling. The periodic cell has 238 atoms, and two boundaries about 16 Å apart, which an inversion makes alike. r²SCAN relaxed its atoms (to 0.015 eV/Å, on a coarser mesh, and without the program's test for saddles) and its third vector. The energies are single points on a mesh of 20 k-points in the whole zone, in a single layer along the normal, with a Gaussian smearing of 0.15 eV extrapolated to none, and with the search for lower electronic states on. Those in PBEsol and RPBE are on r²SCAN's structures, scaled evenly to each method's own bulk volume. The plane waves fade out smoothly around 540 eV in r²SCAN, 510 eV in PBEsol and 510 eV in RPBE. The segregation energy is the cost of moving the guest to the boundary from the perfect crystal, so a negative one favours the boundary. In the perfect crystal the guest has the lowest of 3 forms that r²SCAN relaxed, in holes that a learned potential proposed or in an atom's place. That cell is fixed, and has 144 sites and 66 k-points. Any of the host's atoms that are gained or lost count at the bulk's energy. The clean boundary has the same cutoffs and k-points.", "method_of_the_resistance": "Landauer transmission at zero bias between two semi-infinite perfect crystals, from plane-wave PAW DFT in our DFT code, in r²SCAN, PBEsol and LAK (the meta-GGA of Lebeda, Aschebrock and Kümmel), all on one structure. The junction's potential comes from a slab of 344 atoms, with about 15 Å or more of each crystal, k-points that span 38 Å or more, a Gaussian smearing of 0.1 eV and no search for lower electronic states. Each crystal's potential comes from a bulk run of its own. The plane waves fade out smoothly around 540 eV in r²SCAN, 510 eV in PBEsol and 570 eV in LAK. The conductance per area, G, is averaged over the electrons' energies at 300 K, with the atoms at rest, and is summed over 52 inequivalent k-points in r²SCAN, on a fixed mesh of 10×10. With G₁ and G₂ the perfect crystals' ballistic conductances, the specific resistance is 1/G − (1/G₁ + 1/G₂)/2, a formula that takes the arriving electrons' directions to be randomised. 1 fΩ m² is 10⁻¹⁵ Ω m². The junction is one boundary of the periodic cell, cut midway to the next on each side, and not relaxed again. The program's second, refined self-consistent run was left out.", "structure_found_by": "The clean boundary is the lowest that r²SCAN relaxed after a search on learned potentials. The learned potential PET-MAD relaxed one N atom in each of 152 of the boundary's holes, which gave 130 unlike sites that lie within 4 Å of its plane and beside a disturbed atom. This series takes that potential's three lowest, and others spread evenly over its ranks. This one was number 2 from the lowest, and r²SCAN relaxed it, with no annealing. The guests repeat with the cell.", "tests": "For three lone O and C atoms at such boundaries in Ru and Cu, finer meshes at the boundary changed the segregation energy by at most 0.025 eV (2.5%). A finer sum over k-points, with 15 Å of each crystal in place of 11, changed the added resistance by at most 3% of itself. Thicker grains weren't tested with a guest. Without one, grains about 1.7 times as thick changed the resistance by 7% in MoSi2, by 4% in Cu and by under 2% in seven other conductors. On 15 ordered grain boundaries in 11 conductors, 25 Å of each crystal in the slab changed the resistance by at most 0.5%. As a second code, SIESTA with TBtrans repeated 21 of our smaller general boundaries and faults in PBEsol, on the same structures and by the same formula. Of those, 9 had guests, and all were drawn at random. Our DFT code's whole resistance differed from SIESTA's by a median 0.9%, and by at most 19%.", "lab_check": "We found no usable measurement of what a known amount of an impurity adds to a boundary's resistance. On elemental metals' clean boundaries this method missed its lab check, as in earlier studies, since real polycrystals resisted up to several times as much. These energies haven't been compared with measurements.", "geometry": {"chosen": "At random, from the boundaries with unlike planes on the two sides that fit a small periodic cell, are turned by over 15° and lie over 10° from a symmetric one. It stands for a general boundary, but isn't a draw from a real film's.", "lower grain": {"plane": "(10 -6 -4 1)", "along_x": "[0 -1 1 -2]"}, "upper grain": {"plane": "(8 -6 -2 -9)", "along_x": "[-2 -5 7 0]"}, "disorientation_deg": 70, "that_smallest_equivalent_rotation's_axis_from_the_boundary's_normal_deg": 36, "largest_strain_of_either_grain_in_the_plane_percent": 0.14, "r²SCAN_lattice_constants_A": [2.704, 2.704, 4.262]}, "guests_per_nm2": 0.99, "segregation_energy_eV": {"r²SCAN": -1.92, "PBEsol": -1.96, "RPBE": -1.76}, "resistance": {"r²SCAN": {"specific_resistance_fOhm_m2": 0.767, "conductance_per_fOhm_m2": 0.7141, "perfect_crystal's_ballistic_conductance_per_fOhm_m2": {"lower grain": 1.48, "upper grain": 1.69}, "percent_of_channels_reflected": {"lower grain": 51.9, "upper grain": 57.6}, "percent_that_must_reflect_for_want_of_a_channel_at_the_same_wavevector_of_this_cell": {"lower grain": 0.0, "upper grain": 12.0}, "change_in_the_resistance_on_every_other_k_point_percent": 0.0}, "PBEsol": {"specific_resistance_fOhm_m2": 0.77, "conductance_per_fOhm_m2": 0.7111, "perfect_crystal's_ballistic_conductance_per_fOhm_m2": {"lower grain": 1.48, "upper grain": 1.68}, "percent_of_channels_reflected": {"lower grain": 51.8, "upper grain": 57.6}, "percent_that_must_reflect_for_want_of_a_channel_at_the_same_wavevector_of_this_cell": {"lower grain": 0.0, "upper grain": 13.0}, "change_in_the_resistance_on_every_other_k_point_percent": -0.1}, "LAK": {"specific_resistance_fOhm_m2": 0.773, "conductance_per_fOhm_m2": 0.7111, "perfect_crystal's_ballistic_conductance_per_fOhm_m2": {"lower grain": 1.48, "upper grain": 1.69}, "percent_of_channels_reflected": {"lower grain": 52.1, "upper grain": 57.9}, "percent_that_must_reflect_for_want_of_a_channel_at_the_same_wavevector_of_this_cell": {"lower grain": 0.0, "upper grain": 12.0}, "change_in_the_resistance_on_every_other_k_point_percent": -0.1}}, "its_range_across_methods_as_percent_of_their_mean": 0.9, "resistivity_that_one_such_boundary_across_a_line_every_10_nm_would_add_uOhm_cm": {"r²SCAN": 7.67, "PBEsol": 7.7, "LAK": 7.73}, "the_clean_boundary": {"r²SCAN_energy_J_m2": 2.21, "specific_resistance_fOhm_m2": {"r²SCAN": 0.76, "PBEsol": 0.763, "LAK": 0.765}}, "added_resistance": {"fOhm_m2": {"r²SCAN": 0.007, "PBEsol": 0.007, "LAK": 0.008}, "as_percent_of_the_clean": {"r²SCAN": 0.9, "PBEsol": 0.9, "LAK": 1.1}, "agreement": "It's within our margin of 1.5% in every method.", "fOhm_m2_on_every_other_k_point": {"r²SCAN": 0.004, "PBEsol": 0.005, "LAK": 0.004}}, "the_boundary": {"about": "In r²SCAN, against the perfect crystal with as many atoms. An atom is disturbed if its dozen or so nearest neighbours lie, as a root mean square, over 0.26 Å from their places on either side. Those counts, the distances and the holes are of the host's atoms alone. A guest's neighbours reach to 1.25 times its shortest bond to another element, allowing for the atoms' sizes.", "guests": [{"height_over_the_boundary's_plane_A": 2.0, "neighbours_A": [["Ru", 1.96], ["Ru", 2.06], ["Ru", 2.08], ["Ru", 2.1], ["Ru", 2.11]], "Voronoi_volume_A3": 10.3, "Bader_charge_e": -1.04}], "the_guest_in_the_bulk": {"sort": "an added atom", "neighbours_A": [["Ru", 2.01], ["Ru", 2.01], ["Ru", 2.01], ["Ru", 2.01], ["Ru", 2.01], ["Ru", 2.01]], "Voronoi_volume_A3": 8.1, "Bader_charge_e": -1.13}, "farthest_that_a_host_atom_moved_A": 0.82, "with_the_guests": {"repeat's_area_A2": 100.7, "excess_volume_A3_per_A2": 0.32, "disturbed_atoms_per_nm2": 38.7, "thickness_of_their_layer_A": 7.4, "change_in_pairs_within_3.24_A_per_nm2": {"Ru–Ru": -17.9}, "shortest_distances_A": {"Ru–Ru": {"here": 2.39, "in_the_bulk": 2.64}}, "roomiest_hole's_distance_to_its_atoms_A": {"here": 2.13, "in_the_bulk": 1.89}}, "clean": {"repeat's_area_A2": 100.7, "excess_volume_A3_per_A2": 0.29, "disturbed_atoms_per_nm2": 38.7, "thickness_of_their_layer_A": 6.9, "change_in_pairs_within_3.24_A_per_nm2": {"Ru–Ru": -16.9}, "shortest_distances_A": {"Ru–Ru": {"here": 2.39, "in_the_bulk": 2.64}}, "roomiest_hole's_distance_to_its_atoms_A": {"here": 2.11, "in_the_bulk": 1.89}}}, "structure": {"repeat_in_the_plane_A": [[9.7382, 0.0, 0.0], [4.1066, 10.3436, 0.0]], "lower_crystal": {"fills_the_heights_below_A": -0.134, "vectors_A": [[-9.7382, 0.0, 0.0], [-4.1066, -10.3436, 0.0], [-3.7427, -2.0334, 0.2681]], "atoms_A": [["Ru", 5.054, 1.687, -1.586], ["Ru", 3.558, 0.169, -0.022]]}, "atoms_between_A": [["Ru", 3.565, 0.165, -0.023], ["Ru", 10.28, 10.178, 0.023], ["Ru", 3.911, 8.488, 0.292], ["Ru", 6.547, 8.135, 0.314], ["Ru", 9.913, 6.443, 0.532], ["Ru", 2.802, 6.113, 0.566], ["Ru", 6.175, 4.417, 0.783], ["Ru", 8.793, 4.069, 0.802], ["Ru", 2.448, 2.373, 1.021], ["Ru", 5.063, 2.04, 1.08], ["Ru", 8.419, 0.35, 1.311], ["Ru", 1.32, 0.006, 1.352], ["Ru", 8.791, 8.663, 1.604], ["Ru", 11.404, 8.321, 1.67], ["Ru", 5.033, 6.631, 1.892], ["Ru", 7.659, 6.285, 1.921], ["Ru", 11.052, 4.588, 2.089], ["Ru", 3.929, 4.251, 2.138], ["Ru", 9.935, 2.203, 2.382], ["Ru", 7.303, 2.541, 2.402], ["Ru", 3.556, 0.505, 2.666], ["Ru", 6.167, 0.182, 2.714], ["Ru", 3.916, 8.851, 2.931], ["Ru", 6.518, 8.492, 2.988], ["Ru", 9.928, 6.81, 3.237], ["Ru", 2.785, 6.491, 3.264], ["Ru", 8.813, 4.408, 3.428], ["Ru", 6.175, 4.765, 3.492], ["Ru", 2.442, 2.703, 3.704], ["Ru", 5.054, 2.38, 3.755], ["Ru", 8.413, 0.706, 3.943], ["Ru", 1.354, 0.342, 4.023], ["Ru", 8.834, 8.998, 4.281], ["Ru", 11.422, 8.712, 4.398], ["Ru", 7.628, 6.653, 4.557], ["Ru", 5.015, 7.021, 4.602], ["Ru", 11.018, 4.883, 4.747], ["Ru", 3.925, 4.611, 4.751], ["Ru", 9.966, 2.531, 4.979], ["Ru", 7.297, 2.914, 5.072], ["Ru", 3.563, 0.823, 5.393], ["Ru", 6.165, 0.535, 5.438], ["Ru", 6.733, 8.771, 5.813], ["Ru", 9.833, 7.178, 5.924], ["Ru", 12.331, 6.778, 5.945], ["Ru", 8.77, 4.842, 5.964], ["Ru", 6.144, 5.268, 6.232], ["Ru", 5.016, 2.873, 6.267], ["Ru", 8.56, 0.267, 6.469], ["Ru", 2.352, 2.936, 6.483], ["Ru", 1.28, 0.438, 6.604], ["Ru", 4.294, 8.497, 6.705], ["Ru", 3.69, 5.02, 7.184], ["Ru", 8.778, 9.457, 7.206], ["Ru", 11.354, 8.682, 7.344], ["Ru", 9.503, 2.547, 7.365], ["Ru", 10.791, 5.012, 7.446], ["Ru", 7.731, 6.98, 7.679], ["Ru", 6.97, 2.004, 7.697], ["Ru", 7.96, 4.416, 8.166], ["Ru", 4.21, 1.69, 8.231], ["Ru", 6.23, 9.039, 8.41], ["Ru", 5.152, 6.667, 8.468], ["Ru", 5.5, 4.015, 8.598], ["Ru", 1.668, 1.424, 8.81], ["Ru", 12.183, 6.4, 9.015], ["Ru", 2.76, 3.71, 9.091], ["N", 9.019, 9.41, 9.152], ["Ru", 8.8, 0.979, 9.262], ["Ru", 3.591, 8.709, 9.262], ["Ru", 9.551, 5.965, 9.526], ["Ru", 9.959, 3.365, 9.694], ["Ru", 6.169, 0.581, 9.766], ["Ru", 10.713, 8.373, 9.834], ["Ru", 6.92, 5.626, 10.111], ["Ru", 7.316, 2.932, 10.183], ["Ru", 8.051, 7.966, 10.301], ["Ru", 3.569, 0.191, 10.327], ["Ru", 4.316, 5.258, 10.592], ["Ru", 4.68, 2.593, 10.678], ["Ru", 5.082, 10.219, 10.82], ["Ru", 5.448, 7.63, 10.892], ["Ru", 11.454, 4.898, 11.167], ["Ru", 2.08, 2.248, 11.26], ["Ru", 12.183, 9.848, 11.415], ["Ru", 12.557, 7.266, 11.447], ["Ru", 8.815, 4.51, 11.696], ["Ru", 9.201, 1.859, 11.742], ["Ru", 9.546, 9.477, 11.973], ["Ru", 9.932, 6.876, 11.986], ["Ru", 6.194, 4.133, 12.228], ["Ru", 6.559, 1.496, 12.261], ["Ru", 6.931, 9.118, 12.478], ["Ru", 7.318, 6.522, 12.526], ["Ru", 3.576, 3.768, 12.765], ["Ru", 3.947, 1.144, 12.809], ["Ru", 4.313, 8.757, 13.019], ["Ru", 4.698, 6.149, 13.051], ["Ru", 10.681, 3.401, 13.302], ["Ru", 1.324, 0.772, 13.335], ["Ru", 11.432, 8.385, 13.556], ["Ru", 11.811, 5.777, 13.603], ["Ru", 8.061, 3.019, 13.825], ["Ru", 8.445, 0.4, 13.876], ["Ru", 8.809, 8.014, 14.096], ["Ru", 9.189, 5.407, 14.14], ["Ru", 5.444, 2.653, 14.367], ["Ru", 5.822, 0.037, 14.413], ["Ru", 6.188, 7.653, 14.63], ["Ru", 6.564, 5.036, 14.671], ["Ru", 2.823, 2.29, 14.901], ["Ru", 7.305, 10.01, 14.944], ["Ru", 3.572, 7.278, 15.162], ["Ru", 3.947, 4.667, 15.211], ["Ru", 9.94, 1.919, 15.438], ["Ru", 4.684, 9.651, 15.482], ["Ru", 10.683, 6.912, 15.703], ["Ru", 11.06, 4.3, 15.746], ["Ru", 7.318, 1.555, 15.978], ["Ru", 11.803, 9.28, 16.017]], "upper_crystal": {"fills_the_heights_above_A": 16.127, "vectors_A": [[-9.7382, 0.0, 0.0], [-4.1066, -10.3436, 0.0], [0.7426, 4.988, 0.2679]], "atoms_A": [["Ru", 8.061, 6.542, 16.238], ["Ru", 8.439, 3.926, 16.283]]}}, "run_times": ["relaxations of the guest in the boundary's holes, on the learned potential PET-MAD (238 atoms): 733 s on 32 vCPUs (AMD EPYC).", "r²SCAN relaxation of the boundary with its guest, in our DFT code (238 atoms): 230 s on 32 vCPUs (AMD EPYC).", "r²SCAN single points of the grains' perfect crystals, in our DFT code, 2 runs (2 atoms): 10 to 12 s each on one H200.", "r²SCAN relaxation of the clean boundary, in our DFT code (236 atoms): 16 s on one H200.", "relaxations of the guest in the perfect crystal's holes, on the learned potential PET-MAD (145 atoms): 69 s on 32 vCPUs (AMD EPYC).", "r²SCAN relaxation of the guest in the perfect crystal, in our DFT code, 3 runs (144 to 145 atoms): 16 to 20 s each on one H200.", "r²SCAN single point of the perfect supercell, in our DFT code (144 atoms): 56 s on 16 vCPUs (AMD EPYC).", "r²SCAN single point of the guest in the perfect crystal, in our DFT code (145 atoms): 98 s on one H200.", "r²SCAN single point of the perfect supercell, in our DFT code (144 atoms): 72 s on one H200.", "PBEsol relaxation of the bulk, in our DFT code (2 atoms): 8 s on 16 vCPUs (AMD EPYC).", "PBEsol single point of the guest in the perfect crystal, in our DFT code (145 atoms): 56 s on one H200.", "PBEsol single point of the perfect supercell, in our DFT code (144 atoms): 40 s on one H200.", "RPBE relaxation of the bulk, in our DFT code (2 atoms): 9 s on 16 vCPUs (AMD EPYC).", "RPBE single point of the guest in the perfect crystal, in our DFT code (145 atoms): 58 s on one H200.", "RPBE single point of the perfect supercell, in our DFT code (144 atoms): 44 s on one H200.", "r²SCAN single point of the bicrystal with its guests, in our DFT code (238 atoms): 93 s on one H100.", "PBEsol single point of the bicrystal with its guests, in our DFT code (238 atoms): 66 s on one H100.", "PBEsol single points of the grains' perfect crystals, in our DFT code (2 atoms): 13 s on one H200.", "RPBE single point of the bicrystal with its guests, in our DFT code (238 atoms): 52 s on one H100.", "RPBE single points of the grains' perfect crystals, in our DFT code (2 atoms): 9 s on one H200.", "r²SCAN single point of the bicrystal, in our DFT code (236 atoms): 90 s on one H200.", "PBEsol single point of the bicrystal, in our DFT code (236 atoms): 50 s on one H200.", "RPBE single point of the bicrystal, in our DFT code (236 atoms): 46 s on one H200.", "r²SCAN transmission in our DFT code (344 atoms): 336 s on one H100.", "PBEsol transmission in our DFT code (344 atoms): 308 s on one H100.", "LAK transmission in our DFT code (344 atoms): 370 s on one H100.", "r²SCAN transmission in our DFT code (343 atoms): 297 s on one H200.", "PBEsol transmission in our DFT code (343 atoms): 279 s on one H200.", "LAK transmission in our DFT code (343 atoms): 324 s on one H200.", "r²SCAN relaxation of the boundary with its guests taken out again, in our DFT code (236 atoms): 913 s on 32 vCPUs (Intel Xeon)."]}